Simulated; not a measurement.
{"formula": "BaY4In5", "space_group": "P4/mmm", "property": "Bader charges", "method": {"name": "r²SCAN, with Bader's analysis of the density", "program": "our DFT code", "known_error": "In our tests on over 100 crystals, our DFT code's and VASP's mean charges of an element differed by 0.01 e in the median, and by about 0.3 e at most, in perchlorates, where our DFT code's match a calculation with all the electrons."}, "notes": ["Sites are numbered by element in the order of the structure's list, and are given only where an element's atoms differ by 0.05 e or more.", "A Bader charge is not an oxidation state: in a salt it's usually smaller, and in an alloy it also counts how the atoms share the space.", "Our own script averages the atoms' charges, and gives any maximum of the density on a bond between two like atoms of a non-metal or metalloid to those atoms.", "Electrons between the atoms, as in an electride, count as an atom's unless the density has a maximum there."], "values": {"mean_charges_e": {"Ba": 1.07, "Y": 1.42, "In": -1.35}, "charges_of_unlike_sites_e": {"In1": -1.41, "In2": -1.31, "In3": -1.36}, "mean_basin_volumes_Å3": {"Ba": 29.7, "Y": 18.8, "In": 36.2}}, "structure": {"cell": {"a": 3.854, "c": 19.245}, "sites": [["Ba", "1a", 0, 0, 0], ["Y", "2g", 0, 0, 0.2169], ["Y", "2g", 0, 0, 0.4056], ["In", "1d", 0.5, 0.5, 0.5], ["In", "2h", 0.5, 0.5, 0.1274], ["In", "2h", 0.5, 0.5, 0.3118]], "relaxed_in": "r²SCAN", "starting_structure": "a calculated one from the Alexandria database"}, "ground_state": {"method": "r²SCAN", "program": "our DFT code", "energy_above_hull_meV_per_atom": 30, "magnetic_order": "none"}, "run_times": {"this_property": ["Our DFT code, r²SCAN single point with Bader charges (10 atoms, 324 k-points): 28 s on 4 vCPUs (AMD EPYC)."]}}